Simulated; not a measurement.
{"film": "amorphous Ga–Zn oxide (Ga:Zn = 1:5)", "defect": "an oxygen vacancy", "method": "Plane-wave PAW DFT in VASP 6.6.1, with the potentials In_d, Ga_d_GW, Zn, O and H, at 450 eV, in a periodic amorphous cell of about 72 metal atoms, made self-consistent at the one k-point (¼, ¼, ¼). Each run begins with a rough one in PBEsol, which in a charged cell gives a BRMIX warning, as it starts from neutral atoms. Every run is a single point at a structure that r²SCAN relaxed in our DFT code, in a cell that a learned potential had quenched. A defect's structure is a minimum from a search about one site. It needn't be the lowest there, nor its charge the stable one. The cell has one defect for about 100 O, and a uniform background cancels any charge. Its O are matched to the perfect film's by the least movement, which also names any vacant site, and a distance from the defect is from the nearest of that site and its H. The O K edge is the absorption of X-rays by one O's 1s electron, in the dipole approximation, as the mean of three polarisations. The cell is made self-consistent, without spin, with a whole 1s electron or half of one taken from that O and from the cell, in the meta-GGA r²SCAN or LAK. With that density held, the empty levels are found at four special k-points. A line's energy is its level, plus the cost in total energy of the whole hole in the same functional, plus one constant for each method, which puts crystalline ZnO's highest peak at 537.6 eV, the median of seven published spectra, which span 1.1 eV. Lines are Gaussians, 1 eV wide at half height, and there are no vibrations or excitations of a second electron. Everything is for 528 to 548 eV. The edge is where the cross-section first reaches 0.25 Mb, the mean energy is weighted by it, and a peak is a maximum that stands out by 3% of the highest. An initial-state shift is the depth of r²SCAN's 1s level with no hole, less the mean in the perfect cell. For that, the levels of the half of the atoms that lie furthest from the defect are aligned with the perfect cell's. The O is the hydroxyl's, or at a vacancy the one within 4 Å whose level the vacancy changes most, up or down. It's compared with the O at the same site of the perfect film. A film's spectrum would be the mean over all its O. The initial-state shifts aren't corrected for the charged defect's periodic images or background. In, Ga and Zn count as bonded to O within 2.65, 2.35 and 2.5 Å, and to H within 2.45, 2.2 and 2.25, and H to O within 1.3.", "film's_making": "The film is modelled by 7 cubic, periodic and stoichiometric cells of 150 atoms, with no surface and no hydrogen of their own. A learned potential cooled each from a melt, at 30 K/ps from 1,900 to 700 K, at no pressure. Most compositions were cooled more slowly, but those like this one then tend to crystallise. 1 more of this film's cells was dropped for beginning to crystallise. r²SCAN relaxed the cells to zero pressure, though a cube keeps a shear stress of about 1 GPa, and aged them: it put a vacancy (neutral, and +2) or a proton at each O, or a hydride beside each metal atom, relaxed, undid that and relaxed again, and kept any form that was over 0.04 eV lower with no O–O or metal–metal bond. A wider search can still find lower ones. A sputtered or ALD film isn't made so, and its structure may differ.", "known_errors": "At three sites in r²SCAN with a whole hole, a 3×3×3 mesh in place of the four k-points changed the cross-section by 1% on average, and moved the edge and peaks by at most 0.1 eV, though a faint peak can come or go. No larger cell was tried, and no second code has repeated a spectrum.", "lab_check": "Six measured peaks of crystalline β-Ga₂O₃, In₂O₃ and Mg(OH)₂ were compared with our nearest ones. On the scale that we had fixed beforehand, from the highest peaks of ZnO and MgO, r²SCAN's with a whole hole were 1.0 eV off on average, or 30% of the peaks' spacing, which misses our bar of 15%. That matched different peaks of MgO, so after seeing the spectra we set the scale here on ZnO alone. On it the miss is 0.5 eV (15%) with a whole hole in either functional, which is no fresh test. Half a hole does as well on the oxides, but gives no separate first peak in the hydroxide. The heights weren't checked, and we found no measured spectrum of a film like these or of a defect.", "series": "O K edges: oxygen vacancies in amorphous Ga–Zn oxide (Ga:Zn = 1:5)", "cell": {"name": "cell 2, site 108", "atoms_with_no_defect": "Ga12 Zn60 O78", "side_Å": 12.43, "film's_density_g/cm³": 5.27}, "charge": "+2", "metals_about_the_vacant_site_in_the_perfect_film": "Zn4", "atoms_within_4_Å_of_the_defect_or_described_below,_by_their_numbers_in_this_cell,_xyz_in_Å": "the vacant site: 0.00 0.00 0.00; Zn 16: -0.99 -1.86 -0.80; Zn 20: -0.56 -1.38 2.31; O 108: -1.82 -1.85 0.92; Zn 43: -0.66 1.06 -2.50; O 77: -1.43 -0.74 -2.30; O 117: 2.77 0.10 1.63; O 81: 0.30 -3.21 -0.82; Zn 69: 2.67 0.06 -2.14; O 132: 1.19 0.77 -3.14; O 146: 1.05 -2.32 2.38; O 127: -0.89 3.60 0.24; Zn 14: 1.46 -3.34 0.79; O 100: -3.68 0.42 -0.55; Zn 63: -3.62 -0.95 0.73; O 148: -0.32 2.90 -2.49; O 123: 0.73 2.41 2.89; Zn 27: 2.49 1.71 2.46; O 93: 3.56 1.31 -0.94; O 90: 2.81 -1.88 -1.98; Zn 17: -0.79 1.48 3.61; Zn 68: 0.86 3.71 1.18", "O": "atom 117", "is": "the most changed O within 4 Å", "neighbours_(and_how_many_O_each_metal_has)": "Zn at 1.83 Å (3 O), Zn at 1.89 Å (5 O), Zn at 1.94 Å (4 O)", "from_the_defect_Å": 3.22, "in_the_perfect_film": "Zn at 1.90 Å (3 O), Zn at 1.93 Å (3 O), Zn at 1.95 Å (5 O), Zn at 2.04 Å (5 O)", "moved_from_there_Å": 0.17, "initial-state_shift_in_r²SCAN_eV": -0.83, "of_which_the_change_from_the_perfect_film_eV": -1.17, "absorption_in_the_perfect_film": {"cross-section_in_Mb_at_every_0.5_eV_from_528_eV": {"r²SCAN, whole hole": "0.00 0.00 0.00 0.00 0.00 0.00 0.03 0.09 0.23 0.54 0.81 0.82 0.73 0.71 0.78 0.84 0.94 0.98 0.91 0.76 0.70 0.64 0.57 0.53 0.50 0.48 0.51 0.55 0.52 0.49 0.49 0.48 0.40 0.35 0.37 0.40 0.39 0.35 0.32 0.35 0.39", "r²SCAN, half a hole": "0.00 0.00 0.00 0.00 0.00 0.01 0.05 0.14 0.32 0.55 0.74 0.77 0.69 0.70 0.76 0.86 1.00 1.14 1.10 0.98 0.89 0.79 0.74 0.68 0.59 0.57 0.64 0.65 0.63 0.65 0.65 0.55 0.46 0.45 0.48 0.47 0.42 0.37 0.38 0.43 0.44", "LAK, whole hole": "0.00 0.00 0.00 0.00 0.00 0.01 0.05 0.14 0.36 0.70 0.77 0.69 0.63 0.68 0.74 0.82 0.94 0.97 0.87 0.72 0.66 0.59 0.53 0.51 0.48 0.47 0.51 0.53 0.49 0.46 0.46 0.45 0.38 0.35 0.37 0.39 0.37 0.34 0.32 0.35 0.38"}, "peaks_in_eV_(and_Mb)": {"r²SCAN, whole hole": "533.2 (0.84), 536.4 (0.98), 541.5 (0.55), 545.5 (0.40)", "r²SCAN, half a hole": "533.3 (0.79), 536.6 (1.15), 542.8 (0.66)", "LAK, whole hole": "532.8 (0.78), 536.4 (0.98), 541.4 (0.53), 545.4 (0.39)"}, "edge_eV": {"r²SCAN, whole hole": 532.04, "r²SCAN, half a hole": 531.83, "LAK, whole hole": 531.81}, "mean_energy_eV": {"r²SCAN, whole hole": 538.74, "r²SCAN, half a hole": 538.98, "LAK, whole hole": 538.66}}, "absorption_with_the_defect": {"cross-section_in_Mb_at_every_0.5_eV_from_528_eV": {"r²SCAN, whole hole": "0.00 0.00 0.00 0.00 0.02 0.09 0.21 0.34 0.45 0.62 0.68 0.67 0.72 0.82 0.89 0.85 0.80 0.78 0.71 0.55 0.43 0.43 0.49 0.54 0.55 0.52 0.51 0.51 0.52 0.51 0.43 0.37 0.38 0.41 0.43 0.40 0.35 0.34 0.34 0.38 0.44", "r²SCAN, half a hole": "0.00 0.00 0.00 0.02 0.05 0.13 0.23 0.34 0.50 0.65 0.66 0.62 0.65 0.80 0.91 0.94 1.01 1.04 0.91 0.70 0.56 0.55 0.61 0.63 0.61 0.61 0.63 0.66 0.66 0.58 0.48 0.47 0.49 0.51 0.48 0.42 0.40 0.38 0.40 0.46 0.50", "LAK, whole hole": "0.00 0.00 0.00 0.01 0.06 0.16 0.30 0.41 0.51 0.58 0.56 0.61 0.71 0.82 0.86 0.83 0.80 0.77 0.67 0.52 0.42 0.43 0.47 0.52 0.53 0.51 0.49 0.48 0.48 0.46 0.40 0.36 0.37 0.40 0.41 0.38 0.34 0.33 0.34 0.39 0.43"}, "peaks_in_eV_(and_Mb)": {"r²SCAN, whole hole": "535.0 (0.89), 539.8 (0.55), 544.9 (0.43)", "r²SCAN, half a hole": "532.8 (0.67), 536.3 (1.05), 541.8 (0.67), 544.5 (0.51)", "LAK, whole hole": "534.9 (0.86), 539.8 (0.53), 544.9 (0.41)"}, "edge_eV": {"r²SCAN, whole hole": 531.14, "r²SCAN, half a hole": 531.09, "LAK, whole hole": 530.82}, "mean_energy_eV": {"r²SCAN, whole hole": 538.56, "r²SCAN, half a hole": 538.73, "LAK, whole hole": 538.43}}, "change_from_the_perfect_film_eV": {"edge": {"r²SCAN, whole hole": -0.9, "r²SCAN, half a hole": -0.75, "LAK, whole hole": -0.99}, "mean energy": {"r²SCAN, whole hole": -0.18, "r²SCAN, half a hole": -0.25, "LAK, whole hole": -0.23}}, "run_times": ["r²SCAN ground state, with core levels and field gradients, in VASP, 2 runs (149 to 150 atoms): 464 to 541 s each on 16 vCPUs (AMD EPYC).", "r²SCAN single point with a core hole, and its absorption at that density, in VASP, 2 runs (149 to 150 atoms): 1,186 to 1,217 s each on 16 vCPUs (AMD EPYC, Intel Xeon).", "r²SCAN single point with half a core hole, and its absorption at that density, in VASP, 2 runs (149 to 150 atoms): 1,146 to 1,688 s each on 16 vCPUs (AMD EPYC).", "LAK single point with a core hole, and its absorption at that density, in VASP, 2 runs (149 to 150 atoms): 1,130 to 1,606 s each on 16 vCPUs (Intel Xeon).", "LAK ground state, with core levels and field gradients, in VASP, 2 runs (149 to 150 atoms): 433 to 456 s each on 16 vCPUs (AMD EPYC, Intel Xeon)."]}